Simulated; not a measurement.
{"series": "Ions by the loss of Br from BBrIₙ, in the gas", "what_changes": "the number of I ligands, n", "about": "These values are gathered from the members' own records, and the series may have further members that aren't given here. A pair of members is compared in the methods that have both. The methods disagree on it if two put it in opposite orders, each by more than any stated margin, and it's otherwise too close to tell if one is within that margin. Signs are counted likewise. A percentage is null where the mean size is within the margin. Agreement between methods doesn't show that they're right.", "quantities": [{"quantity": "the threshold at 0 K of dissociative attachment, with the electron on what is lost, in eV", "methods_and_checks": ["A threshold is the least energy that an electron has to bring for the parts at rest, with no barrier or resonance calculated, and a negative one means that the step gives out energy. Single points in PySCF, in a triple-zeta basis with diffuse functions (quadruple zeta for CCSD(T)), on ωB97X-D3(BJ) structures, with a shared spin–orbit shift and, unless the value is vertical, zero-point energy. A member may never have been made. Each ion has the lowest form that any start reached. Other isomers weren't searched for, and may lie lower. Thresholds of attachment aren't checked against measurements."], "members": [{"member": "e⁻ + BBr → B + Br⁻", "ωB97M-V": 1.14, "PBE0-D3(BJ)": 1.15, "r²SCAN-D4": 1.12, "B2GP-PLYP-D3(BJ)": 1.03, "CCSD(T)": 1.06}, {"member": "e⁻ + BBrI → BI + Br⁻", "ωB97M-V": -0.42, "PBE0-D3(BJ)": -0.02, "r²SCAN-D4": 0.04, "B2GP-PLYP-D3(BJ)": -0.2, "CCSD(T)": -0.48}, {"member": "e⁻ + BBrI2 → BI2 + Br⁻", "ωB97M-V": 0.96, "PBE0-D3(BJ)": 0.87, "r²SCAN-D4": 0.72, "B2GP-PLYP-D3(BJ)": 0.9, "CCSD(T)": 0.83}], "agreement": {"margin": 0.05, "all methods": {"on_each_member's_sign": {"agree": 2, "disagree": 0, "too_close_to_tell": 1}, "on_each_pair's_order": {"agree": 3, "disagree": 0}}, "PBE0-D3(BJ) against ωB97M-V": {"on_each_member's_sign": {"agree": 2, "disagree": 0, "too_close_to_tell": 1}, "on_each_pair's_order": {"agree": 3, "disagree": 0}, "mean_difference": 0.107, "mean_absolute_difference_as_percent_of_the_mean_size": 19.8, "mean_absolute_difference_in_changes_between_members_as_percent_of_their_mean_size": 31.4}, "r²SCAN-D4 against ωB97M-V": {"on_each_member's_sign": {"agree": 2, "disagree": 0, "too_close_to_tell": 1}, "on_each_pair's_order": {"agree": 3, "disagree": 0}, "mean_difference": 0.0667, "mean_absolute_difference_as_percent_of_the_mean_size": 28.6, "mean_absolute_difference_in_changes_between_members_as_percent_of_their_mean_size": 44.9}, "B2GP-PLYP-D3(BJ) against ωB97M-V": {"on_each_member's_sign": {"agree": 3, "disagree": 0}, "on_each_pair's_order": {"agree": 3, "disagree": 0}, "mean_difference": 0.0167, "mean_absolute_difference_as_percent_of_the_mean_size": 15.5, "mean_absolute_difference_in_changes_between_members_as_percent_of_their_mean_size": 21.2}, "CCSD(T) against ωB97M-V": {"on_each_member's_sign": {"agree": 3, "disagree": 0}, "on_each_pair's_order": {"agree": 3, "disagree": 0}, "mean_difference": -0.09, "mean_absolute_difference_as_percent_of_the_mean_size": 10.7, "mean_absolute_difference_in_changes_between_members_as_percent_of_their_mean_size": 4.5}}}, {"quantity": "the threshold at 0 K of dissociative ionisation, in eV", "methods_and_checks": ["A threshold is the least energy that an electron has to bring for the parts at rest, with no barrier or resonance calculated, and a negative one means that the step gives out energy. Single points in PySCF, in a triple-zeta basis with diffuse functions (quadruple zeta for CCSD(T)), on ωB97X-D3(BJ) structures, with a shared spin–orbit shift and, unless the value is vertical, zero-point energy. A member may never have been made. Each ion has the lowest form that any start reached. Other isomers weren't searched for, and may lie lower. The check that follows covers only the members that are marked as within it. On 16 measured thresholds of dissociative ionisation (of halomethanes, three hydrides and three carbonyls), ωB97M-V is off by a mean of 0.25 eV (2.1%), which passes the limit of 3% that was set beforehand, as do its trends."], "members": [{"member": "e⁻ + BBr → B⁺ + Br + 2 e⁻", "ωB97M-V": 12.62, "PBE0-D3(BJ)": 13.05, "r²SCAN-D4": 13.2, "B2GP-PLYP-D3(BJ)": 12.73, "CCSD(T)": 12.55}, {"member": "e⁻ + BBrI → BI⁺ + Br + 2 e⁻", "ωB97M-V": 12.09, "PBE0-D3(BJ)": 12.29, "r²SCAN-D4": 12.27, "B2GP-PLYP-D3(BJ)": 12.07, "CCSD(T)": 12.04}, {"member": "e⁻ + BBrI2 → BI2⁺ + Br + 2 e⁻", "ωB97M-V": 10.93, "PBE0-D3(BJ)": 11.02, "r²SCAN-D4": 10.96, "B2GP-PLYP-D3(BJ)": 10.85, "CCSD(T)": 10.88}], "agreement": {"margin": 0.05, "all methods": {"on_each_member's_sign": {"agree": 3, "disagree": 0}, "on_each_pair's_order": {"agree": 3, "disagree": 0}}, "PBE0-D3(BJ) against ωB97M-V": {"on_each_member's_sign": {"agree": 3, "disagree": 0}, "on_each_pair's_order": {"agree": 3, "disagree": 0}, "mean_difference": 0.24, "mean_absolute_difference_as_percent_of_the_mean_size": 2.0, "mean_absolute_difference_in_changes_between_members_as_percent_of_their_mean_size": 20.1}, "r²SCAN-D4 against ωB97M-V": {"on_each_member's_sign": {"agree": 3, "disagree": 0}, "on_each_pair's_order": {"agree": 3, "disagree": 0}, "mean_difference": 0.263, "mean_absolute_difference_as_percent_of_the_mean_size": 2.2, "mean_absolute_difference_in_changes_between_members_as_percent_of_their_mean_size": 32.5}, "B2GP-PLYP-D3(BJ) against ωB97M-V": {"on_each_member's_sign": {"agree": 3, "disagree": 0}, "on_each_pair's_order": {"agree": 3, "disagree": 0}, "mean_difference": 0.00333, "mean_absolute_difference_as_percent_of_the_mean_size": 0.6, "mean_absolute_difference_in_changes_between_members_as_percent_of_their_mean_size": 11.2}, "CCSD(T) against ωB97M-V": {"on_each_member's_sign": {"agree": 3, "disagree": 0}, "on_each_pair's_order": {"agree": 3, "disagree": 0}, "mean_difference": -0.0567, "mean_absolute_difference_as_percent_of_the_mean_size": 0.5, "mean_absolute_difference_in_changes_between_members_as_percent_of_their_mean_size": 1.2}}}, {"quantity": "the threshold at 0 K of dissociative attachment, with the electron on what remains, in eV", "methods_and_checks": ["A threshold is the least energy that an electron has to bring for the parts at rest, with no barrier or resonance calculated, and a negative one means that the step gives out energy. Single points in PySCF, in a triple-zeta basis with diffuse functions (quadruple zeta for CCSD(T)), on ωB97X-D3(BJ) structures, with a shared spin–orbit shift and, unless the value is vertical, zero-point energy. A member may never have been made. Each ion has the lowest form that any start reached. Other isomers weren't searched for, and may lie lower. Thresholds of attachment aren't checked against measurements."], "members": [{"member": "e⁻ + BBr → B⁻ + Br", "ωB97M-V": 4.05, "PBE0-D3(BJ)": 3.95, "r²SCAN-D4": 3.87, "B2GP-PLYP-D3(BJ)": 4.04, "CCSD(T)": 4.07}, {"member": "e⁻ + BBrI → BI⁻ + Br", "ωB97M-V": 2.26, "PBE0-D3(BJ)": 2.51, "r²SCAN-D4": 2.57, "B2GP-PLYP-D3(BJ)": 2.44, "CCSD(T)": 2.23}, {"member": "e⁻ + BBrI2 → BI2⁻ + Br", "ωB97M-V": 2.23, "PBE0-D3(BJ)": 2.41, "r²SCAN-D4": 2.37, "B2GP-PLYP-D3(BJ)": 2.39, "CCSD(T)": 2.13}], "agreement": {"margin": 0.05, "all methods": {"on_each_member's_sign": {"agree": 3, "disagree": 0}, "on_each_pair's_order": {"agree": 2, "disagree": 0, "too_close_to_tell": 1}}, "PBE0-D3(BJ) against ωB97M-V": {"on_each_member's_sign": {"agree": 3, "disagree": 0}, "on_each_pair's_order": {"agree": 2, "disagree": 0, "too_close_to_tell": 1}, "mean_difference": 0.11, "mean_absolute_difference_as_percent_of_the_mean_size": 6.2, "mean_absolute_difference_in_changes_between_members_as_percent_of_their_mean_size": 19.2}, "r²SCAN-D4 against ωB97M-V": {"on_each_member's_sign": {"agree": 3, "disagree": 0}, "on_each_pair's_order": {"agree": 2, "disagree": 0, "too_close_to_tell": 1}, "mean_difference": 0.09, "mean_absolute_difference_as_percent_of_the_mean_size": 7.4, "mean_absolute_difference_in_changes_between_members_as_percent_of_their_mean_size": 26.9}, "B2GP-PLYP-D3(BJ) against ωB97M-V": {"on_each_member's_sign": {"agree": 3, "disagree": 0}, "on_each_pair's_order": {"agree": 2, "disagree": 0, "too_close_to_tell": 1}, "mean_difference": 0.11, "mean_absolute_difference_as_percent_of_the_mean_size": 4.1, "mean_absolute_difference_in_changes_between_members_as_percent_of_their_mean_size": 10.4}, "CCSD(T) against ωB97M-V": {"on_each_member's_sign": {"agree": 3, "disagree": 0}, "on_each_pair's_order": {"agree": 2, "disagree": 0, "too_close_to_tell": 1}, "mean_difference": -0.0367, "mean_absolute_difference_as_percent_of_the_mean_size": 1.8, "mean_absolute_difference_in_changes_between_members_as_percent_of_their_mean_size": 6.6}}}]}